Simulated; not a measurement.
{"formula": "NpHCl2", "space_group": "P6_3/mmc", "property": "magnetic ground state among collinear orders", "method": {"name": "r²SCAN+rVV10", "program": "dft", "known_error": "On compounds of Ce, Yb and the actinides in our tests, it told rightly whether a magnet has a net moment or is an antiferromagnet in 29 of 41, and gave moments to 30 of 43 that have no magnetic order."}, "notes": ["The moments are spins alone, and a site's is that within a sphere whose radius is about 0.4 of its atom's shortest bond.", "The values with spin–orbit coupling rest on a further run, with no atom moved and the spins started along c. All the others leave it out. A small change in an actinide's spin doesn't show that the coupling matters little.", "A partly filled 5f shell has several states in r²SCAN, and a calculation can end in one that is up to 0.1 eV per atom above the lowest, with another gap and another ranking of the magnetic orders.", "The moments on neptunium are the spins alone, without the orbital moment, which opposes the spin and is usually as large or larger. The real moments on neptunium, and their order, may be quite different, or they may vanish.", "The fillings of the 5f orbitals in these states weren't compared, so some of the difference between them may not be a coupling of the spins.", "r²SCAN puts the filled 5f levels of neptunium too high and the empty ones too low, so the real gap may be much wider than r²SCAN's, as it was by 1.5 to 2 eV in our tests of three dioxides.", "With spin–orbit coupling a gap in r²SCAN+rVV10 is usually too narrow, so it needn't be nearer the real one than the gap without."], "caution": "Some of these results are doubtful; see the notes after them.", "values": {"magnetic_order": "antiferromagnetic", "kind_of_order_is_decided_in_this_method": true, "net_moment_μB_per_formula_unit": 0.0, "site_moments_μB": {"Np": [3.3, -3.3]}, "with_spin_orbit": {"sizes_of_spin_moments_μB": {"Np": 3.16}}, "without_it_on_the_same_k_points": {"sizes_of_spin_moments_μB": {"Np": 3.3}}, "list_of_orders_from_another_structure_or_filling": [{"order": "the ground state's order (spins opposed in 2/3 of the Np–Np pairs at 3.88 Å, half at 6.42 Å and 2/3 at 6.72 Å)", "energy_meV_per_magnetic_atom": -507}, {"order": "spins opposed in 2/3 of the Np–Np pairs at 3.88 Å, none at 6.42 Å and 2/3 at 6.72 Å", "energy_meV_per_magnetic_atom": -336}, {"order": "spins opposed in 2/3 of the Np–Np pairs at 3.88 Å, all at 6.42 Å and 2/3 at 6.72 Å", "energy_meV_per_magnetic_atom": -336}, {"order": "spins opposed in 2/3 of the Np–Np pairs at 3.88 Å, all at 6.42 Å and 1/3 at 6.72 Å", "energy_meV_per_magnetic_atom": -333}, {"order": "parallel spins", "energy_meV_per_magnetic_atom": 0}]}, "structure": {"cell": {"a": 3.897, "c": 12.899}, "sites": [["Np", "2b", 0, 0, 0.25], ["H", "2c", "1/3", "2/3", 0.25], ["Cl", "4f", "1/3", "2/3", 0.6117]], "relaxed_in": "r²SCAN+rVV10", "starting_structure": "a calculated one from the Alexandria database"}, "ground_state": {"method": "r²SCAN+rVV10", "program": "dft", "energy_above_hull_meV_per_atom": 9}, "notes_on_the_results": {"notes": ["By their coarse meshes of k-points, the list's energies can be several meV off.", "Spins are opposed in 2/3 of the Np–Np pairs at 3.90 Å. The spins form (101) layers 1.6 Å apart, two up and two down.", "This is the lowest state found from 17 collinear starts. The list's distances and energies, per Np, are from rougher runs with fewer k-points, on the structure to which parallel spins first relaxed. With the two compared states relaxed and with the full k-points, this state lies 193 meV per Np below parallel spins. The list leaves out further states, from −333 up. In the list, the state at 0 is a metal.", "Parallel spins gain 321 meV per Np on leaving the crystal's symmetry, under which the electrons share a degenerate level's orbitals equally. That comes from filling some of those orbitals rather than others, together with the distortion, and mostly from the filling if the atoms hardly move. The comparison of the orders allows for it.", "Spin–orbit coupling, which the search of orders leaves out, splits an f shell's levels by itself, so the real crystal may gain nothing by distorting.", "In its magnetic order, a distortion shifts atoms by up to 0.04 Å, which is averaged out in the structure that is given.", "The list is from before parallel spins gained 321 meV per Np, so its differences hold much of that gain, and aren't couplings of the spins."]}}